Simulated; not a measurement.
{"formula": "Li5Ba2As3", "space_group": "Cmc2_1", "property": "orbital make-up of the electronic states", "method": {"name": "r²SCAN, with Löwdin's projections of the states", "program": "our DFT code", "known_error": "In our tests on 61 crystals, our DFT code and VASP agreed within 0.05 eV on a centre and 1 point on a share nine times in ten, but another choice of orbitals often changes a share by 10 to 60% of itself, and typically moves a centre by 0.1 eV, or by 0.3 for an early metal's d and 0.7 for a metal's p."}, "notes": ["Our DFT code projects the states on free atoms' orbitals, made orthogonal by Löwdin's method, and our own script averages over energy, so counts and shares are approximate.", "A shell's centre is the mean energy of the middle 80% of its filled states, over all its element's atoms, and its marks are the means around their 10% and 90% points. Its count includes its share of the bonds, so a formally empty shell has one too.", "Energies are from the valence-band top, and states are counted down to −17 eV. A shell may have gaps between its marks, so its centre is a mean and needn't be a level. Weight in a distant band can pull a mark far out, and the centre too.", "The shares of the highest filled and the lowest empty state are means over any states that are degenerate with them. Those within 0.3 eV can differ, since a flatter band nearby can outweigh that state.", "The rest of the states lies in shells that aren't named, such as most elements' outer s, or in no orbital, as between the atoms. At the lowest empty state it is so large that the named shells are a poor description. Most metals' empty p shells aren't projected on, so their neighbours' counts and shares take in part of that weight.", "The empty d shell of Ba is projected on for the shares, and not for the counts.", "The d shell of Ba is wide enough to take in part of the neighbours' states, so its weight in the filled states can be too high.", "These states are calculated without spin–orbit coupling, which would split Ba 5p.", "The remaining notes are on the crystal's structure and ground state.", "The gap in r²SCAN is typically 20 to 30% too narrow, by our tests."], "values": {"filled_shells": {"Ba 5p": {"electrons_per_atom": 6.0, "centre_eV": -13.36, "lower_mark_eV": -13.5, "upper_mark_eV": -12.9}, "As 4s": {"electrons_per_atom": 1.7, "centre_eV": -9.36, "lower_mark_eV": -9.7, "upper_mark_eV": -8.9}, "As 4p": {"electrons_per_atom": 4.9, "centre_eV": -1.35, "lower_mark_eV": -2.4, "upper_mark_eV": -0.5}}, "shares_within_0.3_eV_of_the_valence_band_top_percent": {"As 4p": 86, "Ba 5d": 8, "As 4s": 1, "the rest": 5}, "shares_within_0.3_eV_of_the_conduction_band_bottom_percent": {"Ba 5d": 55, "As 4p": 8, "As 4s": 3, "the rest": 34}, "shares_of_the_highest_filled_state_percent": {"As 4p": 91, "Ba 5d": 6, "the rest": 3}, "shares_of_the_lowest_empty_state_percent": {"Ba 5d": 20, "As 4s": 18, "As 4p": 10, "the rest": 52}}, "structure": {"cell": {"a": 4.502, "b": 26.829, "c": 7.874}, "sites": [["Li", "4a", 0, 0.0584, 0], ["Li", "4a", 0, 0.1619, 0.1341], ["Li", "4a", 0, 0.271, 0.4478], ["Li", "4a", 0, 0.2886, 0.7764], ["Li", "4a", 0, 0.4289, 0.2867], ["Ba", "4a", 0, 0.1626, 0.7204], ["Ba", "4a", 0, 0.4572, 0.8547], ["As", "4a", 0, 0.0376, 0.6657], ["As", "4a", 0, 0.2572, 0.1019], ["As", "4a", 0, 0.3761, 0.5489]], "relaxed_in": "r²SCAN", "starting_structure": "a calculated one from the Alexandria database"}, "ground_state": {"method": "r²SCAN", "program": "our DFT code", "energy_above_hull_meV_per_atom": 62, "magnetic_order": "none"}, "notes_on_the_results": {"notes": ["The highest energy at which Ba 5p holds most of the states is −13.07 eV, and the next band begins 3.15 eV above that."]}, "run_times": {"this_property": ["Our DFT code, r²SCAN single point with density of states, 2 runs (20 atoms, 144 k-points, 1,183-point k-mesh for the density of states): 4.0 to 10 min each on 16 vCPUs (Intel Xeon).", "Of these, the runs added for the analysis of the shells (methods run: r²SCAN) used 2.8 vCPU-hours.", "Of these, the runs added for the analysis of the band edges (methods run: r²SCAN) used 64 vCPU-minutes.", "A calculation may also rest on runs that weren't added for it."]}}